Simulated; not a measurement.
{"formula": "MnFeSb", "space_group": "F-43m", "property": "plasma frequency and Fermi velocity", "method": {"name": "r²SCAN", "program": "The DFT code and BoltzTraP2 26.3.1", "known_error": "In our tests on 28 metals, its plasma frequencies missed the measured ones by 13% in the median and were mostly too high, most of all in the magnets Fe and FeSn, at 1.7 and 2.6 times the measured."}, "notes": ["BoltzTraP2 interpolated the bands from 145 irreducible k-points. The sums over the Fermi surface are at 300 K, without spin–orbit coupling. The plasma frequency is Drude's, unscreened. All electrons are taken to have one mean free path λ, which isn't calculated. Correlations that make electrons heavier are left out.", "These are the figures of the magnetic order that is given, and can change much with that order.", "The remaining notes are on the crystal's structure and ground state.", "r²SCAN puts the magnetic metals Cr, Fe and Co too low in energy beside many of their compounds, so one that has been made can seem unstable, most of all where that element is among its competing phases.", "r²SCAN can give a metal moments that are too large, or that the real one lacks, and can choose the wrong order.", "r²SCAN's large moments on Mn made several metals' volumes over 5% too large in our tests."], "structure": {"cell": {"a": 6.012}, "sites": [["Mn", "4a", 0, 0, 0], ["Fe", "4c", 0.25, 0.25, 0.25], ["Sb", "4b", 0.5, 0.5, 0.5]], "relaxed_in": "r²SCAN", "starting_structure": "a calculated one from the Open Quantum Materials Database"}, "values": {"plasma_frequency_eV": 4.09, "rms_fermi_velocity_1e5_m_per_s": 5.27, "resistivity_times_mean_free_path_1e-16_ohm_m2": 15.9, "spin_polarisation_of_current_percent": 100}, "ground_state": {"method": "r²SCAN", "program": "dft", "energy_above_hull_meV_per_atom": 169, "magnetic_order": "ferrimagnetic"}, "notes_on_the_results": {"notes": ["The mean plasma frequency is 4.08 eV for the majority spin and 0.17 eV for the minority spin, which add in squares. In these sums the two spins have 0.41 and 0.01 states per eV and atom, with root-mean-square velocities of 5.30 and 1.72 × 10⁵ m/s. With one relaxation time, the current's spin polarisation is 100%, in favour of the majority spin.", "The remaining notes are on the crystal's structure and ground state.", "Another structure of this formula, one built by analogy in space group P4/nmm, lies 54 meV per atom below the crystal."]}, "run_times": {"this_property": ["r²SCAN single point with band energies, 3 runs (3 atoms, 16×16×16 k-mesh, spin-polarised): from 25 s (bands at 56 k-points) to 47 s (bands at 145 k-points) on 4 vCPUs (Intel Xeon), summing to 1.8 min.", "BoltzTraP2, band interpolation and Boltzmann transport, 2 runs (3 atoms, 7 bands): 8 s (145 irreducible k-points) and 9 s (56 irreducible k-points) on 4 vCPUs (AMD EPYC).", "Together these used 8.5 vCPU-minutes."]}}